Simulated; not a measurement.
{"formula": "BaAl(BO3)F2", "space_group": "P-62c", "property": "point defect", "of": {"defect": "K on Ba's site"}, "method": {"name": "HSE06 supercell at one k-point, with the atoms held where r²SCAN left them after a search in PBEsol, and corrected for its size", "program": "VASP 6.6.1, with our DFT code for the band gap and the permittivities, and pydefect 0.10.1 for the correction", "known_error": "Only two deep acceptors' levels were checked, which were 0.06 and 0.13 eV deeper than measured; it binds localised holes less deeply than our study in r²SCAN, by up to 2 eV in the widest gaps."}, "notes": ["Charges from +1 to −1 were calculated, in a supercell of 64 atoms whose images lie 9.8 Å apart. There, at one mean-value k-point, away from Γ, VASP relaxed eight defect structures with PBEsol, and then, with r²SCAN, the best at each charge that the defect held. A relaxation stops, often at its first step in the second functional, once it is predicted to gain under 4 meV more in the first or 8 meV in the second, and that gain is counted. One that runs out of steps may have up to 50 meV left. The size correction (after Kumagai and Oba) uses a static permittivity of 8.7 to 9.3 by axis.", "Only the nearest neighbours are listed, so longer bonds may be left out.", "The remaining notes are on the crystal's structure and ground state.", "The gap in r²SCAN is typically 20 to 30% too narrow, by our tests."], "caution": "Some of these results are doubtful; see the notes after them.", "structure": {"cell": {"a": 4.887, "c": 9.373}, "sites": [["Ba", "2a", 0, 0, 0], ["Al", "2c", "1/3", "2/3", 0.25], ["B", "2d", "2/3", "1/3", 0.25], ["O", "6h", 0.3829, 0.0555, 0.25], ["F", "4f", "1/3", "2/3", 0.0538]], "relaxed_in": "r²SCAN", "starting_structure": "a measured one from the Crystallography Open Database"}, "values": {"host_band_gap_eV": 8.3, "stable_charges": [0, -1], "further_charges_may_be_stable": true, "transition_levels": [{"charges": "0/-1", "above_valence_band_eV": 0.72, "below_conduction_band_eV": 7.58}]}, "ground_state": {"method": "r²SCAN", "program": "our DFT code", "energy_above_hull_meV_per_atom": 0, "magnetic_order": "none"}, "notes_on_the_results": {"notes": ["VASP then ran HSE06 on two of the defect's structures and on the perfect cell, with the atoms held. Those are the states that were stable in r²SCAN or might become so, and the hybrid hasn't tested any other charge. The valence-band top is the perfect cell's highest level, moved by r²SCAN's step from its k-point to the true top, and the gap of 8.3 eV is HSE06's by our DFT code.", "As the Fermi level rises through the gap, the defect's charge goes from 0 to −1. (0/−1) lies 0.72 eV above the valence-band top and 7.58 eV below the conduction-band bottom. No positive state was found to be stable in the gap (but no starting structure put a second hole into the first one's distortion).", "Counting from the valence-band top, the study from r²SCAN's energies, in the same gap, has (0/−1) at 1.73 eV. That study's energy at a charge of 0 isn't plain r²SCAN's, whose self-interaction tends to spread a carrier. The trapped hole's energy is taken from its orbital, as calculated in the same structure without that carrier.", "At a charge of −1, it has 6 F at 2.94 Å and 6 O at 2.97 Å, where Ba had 6 F at 2.87 Å and 6 O at 2.93 Å. At a charge of 0, with one unpaired electron and 68% of the atoms' spin on one O, it has 6 F at 2.85 to 2.99 Å and 6 O at 2.87 to 3.27 Å, where Ba had 6 F at 2.87 Å and 6 O at 2.93 Å.", "With self-interaction taken out, the study in r²SCAN traps a hole 1.73 eV from the valence-band top, at a charge of 0. Methods can differ by half an eV or more on such a carrier, even on one structure.", "HSE06 often makes so wide a gap too narrow, by a few tenths of an eV or, in the widest, by over 2 eV, so levels may lie further from one edge or both than is given, and one just inside the true gap may be missed.", "The remaining notes are on the crystal's structure and ground state.", "The crystal's relaxation began in space group P-6 with 16 atoms in the primitive cell, and ended within 0.03 Å of the higher symmetry of space group P-62c."]}, "run_times": {"this_property": ["Our DFT code, r²SCAN single point (16 atoms, 75 k-points): 14 s on 4 vCPUs (AMD EPYC).", "Our DFT code, HSE06 single point with band energies (16 atoms, 32 k-points, bands at 2 k-points): 30 s on 16 vCPUs (AMD EPYC).", "Our DFT code, r²SCAN single point with band energies (16 atoms, 108 k-points, bands at 4 k-points): 13 s on 4 vCPUs (AMD EPYC).", "Our DFT code, r²SCAN DFPT Γ-point phonons, permittivity and Born charges with their ground state (16 atoms, 75 k-points, further k-points of its own for the field's response): 26 s on 16 vCPUs (AMD EPYC).", "pydefect, finite-size charge corrections, 15 runs: 2 to 4 s each on 4 vCPUs (AMD EPYC), summing to 46 s.", "Its runs, timed or not, include those on the perfect crystal, and the semilocal search for the defect's structures."]}}